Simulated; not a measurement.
{"material": "Pd(001) on Si-ended La₂SiO₅(010) (X1 oxyorthosilicate structure)", "family": "metal films on oxides and halides", "design": {"metal": "Pd(001)", "substrate": "La2SiO5(010):Si"}, "interface": "Pd(001) on Si-ended La₂SiO₅(010) (X1 oxyorthosilicate structure)", "metal_structure": "fcc", "model": "A clean film on a clean face, at 0 K. It is strained to a common cell with at least six of its atoms to a layer, and never to a smaller one or a multiple of that, even where the two lattices match, so it usually meets the face at many different sites. The work of adhesion is the work to part them, or twice the metal's surface energy if that is less. The contact angle follows from it by the Young–Dupré equation.", "method": "r²SCAN+rVV10 with PAW at 450 eV, in the DFT code. The learned potential PET-MAD searched for the face's reconstruction and the film's placing, and DFT relaxed the lowest that it found, with the ceramic's lower half held and the film's outer layers rigid. There is no dipole correction. Each material's crystal and surface energy, and an insulator's band edges, were calculated once beforehand, and aren't among this design's timed runs.", "check_against_measurements": {"summary": "The work of adhesion was compared with published wetting, mostly read at second hand (Harding 1970, Ogino 1973, Li 1992, Gladkikh 2015, and others). Nearly all is of liquid drops, whose works were divided by 0.78, the median ratio of the liquids' measured tensions to the calculated surface energies. On 46 pairs, changes were 0.73 J/m² off, against 0.84 for predicting none, but changes of substrate alone were no better than predicting none, and Fe, Co and Ni on silica came out about 1 J/m² too low. So the least change is supported only for a change of metal. A single contact angle, fitted to all pairs, does better, at 0.60. Pairs that reacted in the laboratory were left out, though some are allowed here, such as Ti on MgO. The angle was not scored, and the height and the barrier are unchecked. Three pairs that were found later, on Y₂O₃ and BaTiO₃, were missed by 0.4 to 0.6 J/m², and leave those figures nearly as they are. Only 16 of the listed crystals were compared, so the rest are unchecked, as are films of Sb, Bi and compounds.", "properties": {"work of adhesion": {"bar": "missed, with an error in a change of 0.73 J/m² where at most 0.45 was allowed, and 73% of signs right where 80% were needed", "least_change_taken_as_resolved": "0.8 J/m²"}}, "failed": {"a work of adhesion's change between two substrates": "an error in a change of 0.68 J/m², against a bar of 0.45 and 0.60 for predicting no change"}}, "known_limit": "The work to part is the strained film's, while the metal's surface energy is the unstrained one. The contact angle, the cap on the work of adhesion and any interface energy therefore mix the two, and may be biased where the strain changes the film's area by over 5%, as it does in this cell. The size of that bias wasn't calculated.", "warnings": ["This face's ending names its highest atoms, or an ionic crystal's highest cation, which needn't make up its whole outer plane."], "work_of_adhesion_J_per_m2": 1.02, "work_to_part_J_per_m2": 1.02, "work_to_part_before_sides_relax_J_per_m2": 1.23, "work_to_part_by_PET_MAD_J_per_m2": 0.61, "given_back_as_sides_relax_J_per_m2": {"film": 0.05, "ceramic": 0.17}, "contact_angle_degrees": 121, "metal_surface_energy_J_per_m2": 2.1, "ceramic_surface_energy_mean_of_both_faces_J_per_m2": 1.41, "first_layer_above_highest_ceramic_atom_angstrom": 1.84, "first_layer_to_nearest_ceramic_atom": {"Pd–La": {"least_angstrom": 2.9, "mean_angstrom": 3.64, "film_atoms": 15, "film_atoms_near_the_least": 2, "near_means_within_angstrom": 0.35}, "Pd–O": {"least_angstrom": 2.09, "mean_angstrom": 2.73, "film_atoms": 15, "film_atoms_near_the_least": 7, "near_means_within_angstrom": 0.35}, "Pd–Si": {"least_angstrom": 2.85, "mean_angstrom": 3.71, "film_atoms": 15, "film_atoms_near_the_least": 4, "near_means_within_angstrom": 0.35}}, "in_the_top_angstrom_of_a_cell_of_the_bare_face": "4 O and 1 Si", "area_angstrom2": 123.8, "film_principal_strains": [0.0683, 0.0205], "angle_as_laid_between_film_shortest_in_plane_bond_and_face_shortest_repeat_degrees": 38.4, "k_mesh": [3, 2, 1], "electron_barrier_with_HSE06_edges_eV": 2.92, "ceramic_HSE06_gap_on_its_mesh_eV": 6.28, "barrier_range_over_the_middle_atoms_eV": 0.95, "barrier_definition": "The bulk's HSE06 conduction edge, lined up on the electrostatic potential at the slab's middle atoms, less the slab's r²SCAN+rVV10 Fermi level. The range is the span of those atoms' line-ups. That span is between single sites of a thin, relaxed slab, and isn't the mean's error. In 173 test designs the innermost atoms alone moved the mean by at most about 0.25 eV.", "bulk_HSE06_and_r2SCAN_edges_seconds_on_16_CPUs": 377, "crystals": ["La₂SiO₅ is indexed in P21/c, with a = 9.288 Å, b = 7.463 Å, c = 7.031 Å, β = 108.5°, as DFT relaxed it. It started from the Materials Project's entry mp-5152, which PET-MAD relaxed first."], "structure_relaxed_by_PET_MAD": {"cell_angstrom": [[-2.953, 8.806, 0.0], [-14.063, 0.0, 0.0], [0.0, 0.0, 32.627]], "elements": ["La", "La", "O", "O", "O", "O", "La", "La", "O", "O", "O", "O", "La", "La", "O", "O", "O", "O", "La", "La", "Si", "Si", "O", "O", "O", "O", "O", "O", "O", "O", "Si", "Si", "La", "La", "O", "O", "O", "O", "La", "La", "O", "O", "O", "O", "La", "La", "O", "O", "O", "O", "La", "La", "Si", "Si", "O", "O", "O", "O", "O", "O", "O", "O", "Si", "Si", "La", "La", "O", "O", "O", "O", "La", "La", "O", "O", "O", "O", "La", "La", "O", "O", "O", "O", "La", "La", "Si", "Si", "O", "O", "O", "O", "O", "O", "O", "O", "Si", "Si", "La", "La", "O", "O", "O", "O", "La", "La", "O", "O", "O", "O", "La", "La", "O", "O", "O", "O", "La", "La", "Si", "Si", "O", "O", "O", "O", "O", "O", "O", "O", "Si", "Si", "Pd", "Pd", "Pd", "Pd", "Pd", "Pd", "Pd", "Pd", "Pd", "Pd", "Pd", "Pd", "Pd", "Pd", "Pd", "Pd", "Pd", "Pd", "Pd", "Pd", "Pd", "Pd", "Pd", "Pd", "Pd", "Pd", "Pd", "Pd", "Pd", "Pd", "Pd", "Pd", "Pd", "Pd", "Pd", "Pd", "Pd", "Pd", "Pd", "Pd", "Pd", "Pd", "Pd", "Pd", "Pd", "Pd", "Pd", "Pd", "Pd", "Pd", "Pd", "Pd", "Pd", "Pd", "Pd", "Pd", "Pd", "Pd", "Pd", "Pd"], "positions_angstrom": [[-6.801, 4.058, 5.5], [-13.832, 4.058, 5.5], [-4.48, 3.244, 5.532], [-11.511, 3.244, 5.532], [-15.733, 5.214, 5.526], [-8.702, 5.214, 5.526], [-4.678, 1.111, 5.811], [-11.709, 1.111, 5.811], [-5.837, 8.275, 6.487], [-12.868, 8.275, 6.487], [-6.888, 1.628, 5.527], [-13.919, 1.628, 5.527], [-1.074, 1.136, 7.429], [-8.105, 1.136, 7.429], [-5.528, 5.578, 7.096], [-12.559, 5.578, 7.096], [-7.852, 3.433, 7.473], [-14.883, 3.433, 7.473], [-3.097, 4.529, 7.015], [-10.128, 4.529, 7.015], [-5.576, 7.134, 7.601], [-12.607, 7.134, 7.601], [-3.28, 1.999, 7.805], [-10.312, 1.999, 7.805], [-5.646, 1.006, 8.055], [-12.678, 1.006, 8.055], [-4.171, 7.541, 8.376], [-11.202, 7.541, 8.376], [-6.714, 7.122, 8.813], [-13.745, 7.122, 8.813], [-4.465, 1.809, 8.922], [-11.496, 1.809, 8.922], [-6.926, 4.657, 9.191], [-13.957, 4.657, 9.191], [-2.157, 5.478, 9.228], [-9.189, 5.478, 9.228], [-4.848, 3.332, 9.354], [-11.879, 3.332, 9.354], [-8.979, 7.829, 9.542], [-16.01, 7.829, 9.542], [-0.716, 0.836, 10.131], [-7.747, 0.836, 10.131], [-4.158, 0.88, 10.206], [-11.19, 0.88, 10.206], [-5.475, 7.848, 10.911], [-12.507, 7.848, 10.911], [-8.116, 3.371, 11.02], [-15.148, 3.371, 11.02], [-5.642, 5.478, 11.103], [-12.673, 5.478, 11.103], [-3.41, 4.504, 10.999], [-10.441, 4.504, 10.999], [-0.902, 1.794, 11.424], [-7.934, 1.794, 11.424], [-3.276, 7.014, 11.508], [-10.307, 7.014, 11.508], [-7.834, 7.628, 11.762], [-14.865, 7.628, 11.762], [-2.159, 1.211, 12.289], [-9.19, 1.211, 12.289], [-6.705, 1.808, 12.521], [-13.736, 1.808, 12.521], [-9.089, 7.032, 12.609], [-16.12, 7.032, 12.609], [-6.551, 4.357, 13.003], [-13.58, 4.352, 13.001], [-4.295, 3.411, 12.972], [-11.325, 3.407, 12.975], [-1.864, 5.482, 13.054], [-8.897, 5.483, 13.057], [-4.481, 1.024, 13.066], [-11.509, 1.021, 13.073], [-5.954, 7.916, 13.927], [-12.971, 7.912, 13.91], [-9.388, 7.984, 13.863], [-16.419, 7.98, 13.866], [-0.956, 1.16, 14.718], [-7.988, 1.165, 14.723], [-5.168, 5.503, 14.819], [-12.202, 5.496, 14.82], [-7.794, 3.527, 14.782], [-14.823, 3.522, 14.782], [-3.05, 4.206, 14.884], [-10.082, 4.2, 14.894], [-5.536, 7.049, 15.218], [-12.567, 7.046, 15.204], [-3.186, 1.75, 15.327], [-10.222, 1.736, 15.349], [-5.644, 1.257, 15.261], [-12.676, 1.254, 15.265], [-4.35, 7.824, 16.052], [-11.38, 7.818, 16.042], [-6.722, 6.864, 16.344], [-13.758, 6.871, 16.326], [-4.501, 1.732, 16.294], [-11.543, 1.723, 16.312], [-6.752, 4.442, 16.965], [-13.78, 4.439, 16.957], [-2.13, 5.227, 16.854], [-9.182, 5.25, 16.847], [-4.556, 3.22, 16.906], [-11.588, 3.21, 16.931], [-8.965, 7.478, 16.219], [-16.008, 7.465, 16.225], [-14.596, 1.987, 17.17], [-7.601, 1.997, 17.161], [-4.55, 0.587, 17.473], [-11.614, 0.574, 17.49], [-5.181, 7.836, 18.565], [-12.196, 7.843, 18.522], [-7.849, 3.742, 19.059], [-14.801, 3.723, 19.091], [-5.06, 5.578, 18.378], [-12.13, 5.583, 18.39], [-3.271, 4.324, 18.859], [-10.315, 4.359, 18.873], [-14.704, 2.122, 18.778], [-7.671, 2.142, 18.774], [-2.611, 8.022, 18.41], [-9.625, 8.078, 18.392], [-7.278, 8.324, 19.698], [-14.304, 8.284, 19.678], [-1.925, 1.354, 19.372], [-8.862, 1.27, 19.418], [-6.137, 1.68, 19.337], [-13.214, 1.596, 19.386], [-5.474, 0.255, 18.864], [-12.525, 0.197, 18.881], [-7.321, 12.911, 21.562], [-5.648, 10.586, 21.439], [-3.894, 8.15, 21.571], [-5.196, 14.674, 21.505], [-11.311, 13.47, 21.417], [-9.53, 11.17, 21.618], [-7.917, 8.734, 21.678], [-9.006, 15.194, 21.567], [-15.148, 14.043, 21.452], [-13.527, 11.723, 21.554], [-11.741, 9.291, 21.494], [-13.022, 15.756, 21.483], [-3.42, 12.499, 21.408], [-15.714, 9.942, 21.653], [-16.942, 16.248, 21.556], [-7.08, 14.937, 23.402], [-5.327, 12.593, 23.352], [-3.666, 10.286, 23.345], [-1.905, 7.893, 23.392], [-11.036, 15.459, 23.365], [-9.323, 13.169, 23.38], [-7.518, 10.829, 23.373], [-5.841, 8.48, 23.381], [-14.961, 16.116, 23.352], [-13.242, 13.759, 23.352], [-11.531, 11.417, 23.367], [-9.817, 9.06, 23.401], [-17.189, 14.36, 23.361], [-15.515, 12.049, 23.354], [-13.729, 9.644, 23.375], [-7.328, 12.884, 25.181], [-5.603, 10.536, 25.181], [-3.878, 8.187, 25.181], [-5.106, 14.645, 25.181], [-11.274, 13.471, 25.181], [-9.55, 11.122, 25.181], [-7.825, 8.774, 25.181], [-9.052, 15.232, 25.181], [-15.221, 14.058, 25.181], [-13.496, 11.71, 25.181], [-11.772, 9.361, 25.181], [-12.999, 15.819, 25.181], [-3.381, 12.297, 25.181], [-15.718, 9.948, 25.181], [-16.946, 16.406, 25.181], [-7.079, 14.938, 27.127], [-5.354, 12.59, 27.127], [-3.629, 10.242, 27.127], [-1.904, 7.894, 27.127], [-11.026, 15.526, 27.127], [-9.301, 13.177, 27.127], [-7.576, 10.829, 27.127], [-5.851, 8.481, 27.127], [-14.973, 16.113, 27.127], [-13.248, 13.764, 27.127], [-11.523, 11.416, 27.127], [-9.798, 9.068, 27.127], [-17.195, 14.351, 27.127], [-15.47, 12.003, 27.127], [-13.745, 9.655, 27.127]]}, "structure_relaxed_by_DFT": {"cell_angstrom": [[-2.953, 8.806, 0.0], [-14.063, 0.0, 0.0], [0.0, 0.0, 32.627]], "elements": ["La", "La", "O", "O", "O", "O", "La", "La", "O", "O", "O", "O", "La", "La", "O", "O", "O", "O", "La", "La", "Si", "Si", "O", "O", "O", "O", "O", "O", "O", "O", "Si", "Si", "La", "La", "O", "O", "O", "O", "La", "La", "O", "O", "O", "O", "La", "La", "O", "O", "O", "O", "La", "La", "Si", "Si", "O", "O", "O", "O", "O", "O", "O", "O", "Si", "Si", "La", "La", "O", "O", "O", "O", "La", "La", "O", "O", "O", "O", "La", "La", "O", "O", "O", "O", "La", "La", "Si", "Si", "O", "O", "O", "O", "O", "O", "O", "O", "Si", "Si", "La", "La", "O", "O", "O", "O", "La", "La", "O", "O", "O", "O", "La", "La", "O", "O", "O", "O", "La", "La", "Si", "Si", "O", "O", "O", "O", "O", "O", "O", "O", "Si", "Si", "Pd", "Pd", "Pd", "Pd", "Pd", "Pd", "Pd", "Pd", "Pd", "Pd", "Pd", "Pd", "Pd", "Pd", "Pd", "Pd", "Pd", "Pd", "Pd", "Pd", "Pd", "Pd", "Pd", "Pd", "Pd", "Pd", "Pd", "Pd", "Pd", "Pd", "Pd", "Pd", "Pd", "Pd", "Pd", "Pd", "Pd", "Pd", "Pd", "Pd", "Pd", "Pd", "Pd", "Pd", "Pd", "Pd", "Pd", "Pd", "Pd", "Pd", "Pd", "Pd", "Pd", "Pd", "Pd", "Pd", "Pd", "Pd", "Pd", "Pd"], "positions_angstrom": [[-6.801, 4.058, 5.5], [-13.832, 4.058, 5.5], [-4.48, 3.244, 5.532], [-11.511, 3.244, 5.532], [-15.733, 5.214, 5.526], [-8.702, 5.214, 5.526], [-4.678, 1.111, 5.811], [-11.709, 1.111, 5.811], [-5.837, 8.275, 6.487], [-12.868, 8.275, 6.487], [-6.888, 1.628, 5.527], [-13.919, 1.628, 5.527], [-1.074, 1.136, 7.429], [-8.105, 1.136, 7.429], [-5.528, 5.578, 7.096], [-12.559, 5.578, 7.096], [-7.852, 3.433, 7.473], [-14.883, 3.433, 7.473], [-3.097, 4.529, 7.015], [-10.128, 4.529, 7.015], [-5.576, 7.134, 7.601], [-12.607, 7.134, 7.601], [-3.28, 1.999, 7.805], [-10.312, 1.999, 7.805], [-5.646, 1.006, 8.055], [-12.678, 1.006, 8.055], [-4.171, 7.541, 8.376], [-11.202, 7.541, 8.376], [-6.714, 7.122, 8.813], [-13.745, 7.122, 8.813], [-4.465, 1.809, 8.922], [-11.496, 1.809, 8.922], [-6.926, 4.657, 9.191], [-13.957, 4.657, 9.191], [-2.157, 5.478, 9.228], [-9.189, 5.478, 9.228], [-4.848, 3.332, 9.354], [-11.879, 3.332, 9.354], [-8.979, 7.829, 9.542], [-16.01, 7.829, 9.542], [-0.716, 0.836, 10.131], [-7.747, 0.836, 10.131], [-4.158, 0.88, 10.206], [-11.19, 0.88, 10.206], [-5.475, 7.848, 10.911], [-12.507, 7.848, 10.911], [-8.116, 3.371, 11.02], [-15.148, 3.371, 11.02], [-5.642, 5.478, 11.103], [-12.673, 5.478, 11.103], [-3.41, 4.504, 10.999], [-10.441, 4.504, 10.999], [-0.902, 1.794, 11.424], [-7.934, 1.794, 11.424], [-3.276, 7.014, 11.508], [-10.307, 7.014, 11.508], [-7.834, 7.628, 11.762], [-14.865, 7.628, 11.762], [-2.159, 1.211, 12.289], [-9.19, 1.211, 12.289], [-6.705, 1.808, 12.521], [-13.736, 1.808, 12.521], [-9.089, 7.032, 12.609], [-16.12, 7.032, 12.609], [-6.56, 4.346, 12.984], [-13.591, 4.342, 12.981], [-4.294, 3.411, 12.959], [-11.325, 3.408, 12.958], [-1.866, 5.487, 13.08], [-8.898, 5.488, 13.082], [-4.488, 1.018, 13.062], [-11.518, 1.018, 13.062], [-5.948, 7.905, 13.893], [-12.973, 7.889, 13.872], [-9.373, 8.001, 13.859], [-16.407, 7.996, 13.862], [-0.968, 1.148, 14.689], [-7.997, 1.152, 14.69], [-5.184, 5.475, 14.805], [-12.219, 5.461, 14.806], [-7.796, 3.534, 14.792], [-14.829, 3.528, 14.794], [-3.061, 4.187, 14.879], [-10.09, 4.184, 14.882], [-5.543, 7.029, 15.179], [-12.574, 7.021, 15.163], [-3.197, 1.738, 15.331], [-10.233, 1.726, 15.332], [-5.659, 1.247, 15.263], [-12.694, 1.25, 15.259], [-4.352, 7.802, 16.014], [-11.382, 7.792, 15.998], [-6.724, 6.854, 16.315], [-13.758, 6.853, 16.297], [-4.514, 1.716, 16.295], [-11.55, 1.709, 16.297], [-6.778, 4.43, 16.95], [-13.805, 4.419, 16.94], [-2.126, 5.224, 16.846], [-9.178, 5.243, 16.837], [-4.578, 3.201, 16.92], [-11.603, 3.192, 16.933], [-8.957, 7.47, 16.185], [-15.998, 7.457, 16.188], [-14.638, 1.957, 17.151], [-7.639, 1.966, 17.132], [-4.558, 0.56, 17.47], [-11.606, 0.546, 17.466], [-5.219, 7.848, 18.474], [-12.245, 7.854, 18.432], [-7.87, 3.7, 19.044], [-14.83, 3.68, 19.079], [-5.078, 5.582, 18.375], [-12.138, 5.581, 18.397], [-3.28, 4.355, 18.83], [-10.323, 4.373, 18.835], [-14.718, 2.082, 18.756], [-7.702, 2.101, 18.738], [-2.638, 8.018, 18.364], [-9.668, 8.049, 18.355], [-7.314, 8.236, 19.649], [-14.325, 8.237, 19.632], [-1.903, 1.278, 19.383], [-8.894, 1.229, 19.381], [-6.176, 1.631, 19.312], [-13.212, 1.577, 19.348], [-5.51, 0.206, 18.844], [-12.539, 0.171, 18.844], [-7.296, 12.921, 21.516], [-5.667, 10.599, 21.416], [-3.854, 8.132, 21.522], [-5.151, 14.669, 21.504], [-11.282, 13.487, 21.383], [-9.484, 11.203, 21.561], [-7.884, 8.777, 21.622], [-8.977, 15.176, 21.49], [-15.132, 14.052, 21.421], [-13.512, 11.755, 21.535], [-11.731, 9.306, 21.472], [-13.001, 15.788, 21.471], [-3.384, 12.524, 21.375], [-15.668, 9.978, 21.596], [-16.919, 16.222, 21.519], [-7.067, 14.94, 23.351], [-5.321, 12.592, 23.308], [-3.648, 10.303, 23.265], [-1.888, 7.906, 23.33], [-11.008, 15.474, 23.297], [-9.3, 13.184, 23.336], [-7.513, 10.828, 23.33], [-5.817, 8.476, 23.305], [-14.95, 16.113, 23.314], [-13.221, 13.778, 23.314], [-11.506, 11.433, 23.304], [-9.801, 9.078, 23.342], [-17.165, 14.355, 23.335], [-15.501, 12.06, 23.308], [-13.715, 9.628, 23.314], [-7.312, 12.889, 25.098], [-5.588, 10.541, 25.098], [-3.863, 8.193, 25.098], [-5.09, 14.65, 25.098], [-11.259, 13.476, 25.098], [-9.534, 11.128, 25.098], [-7.81, 8.78, 25.098], [-9.037, 15.237, 25.098], [-15.206, 14.063, 25.098], [-13.481, 11.715, 25.098], [-11.756, 9.367, 25.098], [-12.984, 15.824, 25.098], [-3.366, 12.302, 25.098], [-15.703, 9.954, 25.098], [-16.931, 16.412, 25.098], [-7.064, 14.944, 27.043], [-5.339, 12.596, 27.043], [-3.614, 10.247, 27.043], [-1.889, 7.899, 27.043], [-11.011, 15.531, 27.043], [-9.286, 13.183, 27.043], [-7.561, 10.834, 27.043], [-5.836, 8.486, 27.043], [-14.958, 16.118, 27.043], [-13.233, 13.77, 27.043], [-11.508, 11.422, 27.043], [-9.783, 9.073, 27.043], [-17.18, 14.357, 27.043], [-15.455, 12.008, 27.043], [-13.73, 9.66, 27.043]]}, "run_times": ["search of a film's placings with PET-MAD (188 atoms): 162 s on 16 vCPUs (AMD EPYC).", "r²SCAN+rVV10 relaxation of a slab, 5 runs (60 to 188 atoms): 57 to 588 s each on 16 vCPUs (AMD EPYC, Intel Xeon).", "r²SCAN+rVV10 levels of a slab (188 atoms): 198 s on 16 vCPUs (AMD EPYC)."]}